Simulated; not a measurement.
{"formula": "La2HfRh3As4", "space_group": "P-4m2", "property": "orbital make-up of the electronic states", "method": {"name": "r²SCAN, with Löwdin's projections of the states", "program": "our DFT code", "known_error": "In our tests on 61 crystals, our DFT code and VASP agreed within 0.05 eV on a centre and 1 point on a share nine times in ten, but another choice of orbitals often changes a share by 10 to 60% of itself, and typically moves a centre by 0.1 eV, or by 0.3 for an early metal's d and 0.7 for a metal's p."}, "notes": ["Our DFT code projects the states on free atoms' orbitals, made orthogonal by Löwdin's method, and our own script averages over energy, so counts and shares are approximate.", "A shell's centre is the mean energy of the middle 80% of its filled states, over all its element's atoms, and its marks are the means around their 10% and 90% points. Its count includes its share of the bonds, so a formally empty shell has one too.", "Energies are from the Fermi level, and states are counted down to −12 eV, or −17 for La 5d, Hf 5d, As 4s and As 4p. A shell may have gaps between its marks, so its centre is a mean and needn't be a level. Weight in a distant band can pull a mark far out, and the centre too.", "Densities of states are of both spins, and are converged to about 5%, except beside narrow peaks and in dips. Those at the Fermi level are averaged over about 0.1 eV, so beside a steep edge they take in its tail.", "The rest of the states lies in shells that aren't named, such as most elements' outer s, or in no orbital, as between the atoms. Most metals' empty p shells aren't projected on, so their neighbours' counts and shares take in part of that weight.", "The d shell of La is wide enough to take in part of the neighbours' states, so its weight in the filled states and at the Fermi level can be too high.", "The f shell of La is empty in the free atom, so its count is mixed in from other states, and its weight in the filled states and at the Fermi level depends much on the projection.", "These states are calculated without spin–orbit coupling, which would split Hf 5d."], "structure": {"cell": {"a": 4.34, "c": 10.442}, "sites": [["La", "2g", 0, 0.5, 0.2725], ["Hf", "1a", 0, 0, 0], ["Rh", "1b", 0.5, 0.5, 0], ["Rh", "2g", 0, 0.5, 0.6091], ["As", "1c", 0.5, 0.5, 0.5], ["As", "1d", 0, 0, 0.5], ["As", "2g", 0, 0.5, 0.8517]], "relaxed_in": "r²SCAN", "starting_structure": "a calculated one from the Alexandria database"}, "values": {"filled_shells": {"La 5d": {"electrons_per_atom": 2.1, "centre_eV": -2.86, "lower_mark_eV": null, "upper_mark_eV": -0.6}, "La 4f": {"electrons_per_atom": 0.2, "centre_eV": -1.84, "lower_mark_eV": -5.0, "upper_mark_eV": -0.3}, "Hf 5d": {"electrons_per_atom": 3.0, "centre_eV": -2.64, "lower_mark_eV": -7.4, "upper_mark_eV": -0.5}, "Rh 4d": {"electrons_per_atom": 8.3, "centre_eV": -2.77, "lower_mark_eV": -5.2, "upper_mark_eV": -1.1}, "As 4s": {"electrons_per_atom": 1.5, "centre_eV": -11.81, "lower_mark_eV": -12.8, "upper_mark_eV": -7.8}, "As 4p": {"electrons_per_atom": 3.5, "centre_eV": -4.07, "lower_mark_eV": -6.1, "upper_mark_eV": -1.3}}, "states_at_the_fermi_level_per_eV_per_atom": 0.28, "mean_states_per_eV_per_atom_in_ranges_from_the_fermi_level": {"−1.5 to 0 eV": 0.6, "−0.3 to 0 eV": 0.36, "0 to 0.3 eV": 0.26, "0 to 1.5 eV": 0.5}, "shares_at_the_fermi_level_percent": {"Rh 4d": 38, "As 4p": 18, "La 5d": 17, "Hf 5d": 14, "As 4s": 4, "La 4f": 3, "the rest": 4}, "states_at_the_fermi_level_per_eV_per_atom_of_its_element": {"La 5d": 0.25, "La 4f": 0.047, "Hf 5d": 0.4, "Rh 4d": 0.36, "As 4s": 0.031, "As 4p": 0.13}}, "ground_state": {"method": "r²SCAN", "program": "our DFT code", "energy_above_hull_meV_per_atom": 121, "magnetic_order": "none"}, "notes_on_the_results": {"notes": ["Part of La 5d lies far down, among the s bands, which pull its lower mark down to −8.8 eV, so that isn't given as a value.", "Within 1.5 eV of the Fermi level the density of states, per eV and atom and averaged over about 0.1 eV, is highest (0.89) at +0.90 eV. It stays above half of that from +0.43 to +1.08 eV. Within 1.5 eV of the Fermi level it is lowest (0.24) at +0.15 eV."]}, "run_times": {"this_property": ["Our DFT code, r²SCAN single point with density of states (10 atoms, 256 k-points, 1,575-point k-mesh for the density of states): 37 s on 16 vCPUs (Intel Xeon)."]}}